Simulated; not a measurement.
{"formula": "CaZr2TeO8", "space_group": "Cmmm", "property": "point defect", "of": {"defect": "N on O's site", "site": ["O", "4j", 0, 0.285, 0.5]}, "method": {"name": "HSE06 supercell at one k-point, with the atoms held where r²SCAN left them after a search in PBEsol, and corrected for its size", "program": "VASP 6.6.1, with our DFT code for the band gap and the permittivities, and pydefect 0.10.1 for the correction"}, "notes": ["Charges from +1 to −1 were calculated, in a supercell of 48 atoms whose images lie 9.5 Å apart. There, at one mean-value k-point, away from Γ, VASP relaxed twelve defect structures with PBEsol, and then, with r²SCAN, the best at each charge that the defect held. A relaxation stops, often at its first step in the second functional, once it is predicted to gain under 4 meV more in the first or 8 meV in the second, and that gain is counted. One that runs out of steps may have up to 50 meV left. The size correction (after Kumagai and Oba) uses a static permittivity of 15.9 to 19.2 by axis. Of three sites it is on the one that is lowest at a charge of −1, by 0.13 and 0.64 eV in PBEsol. Its other charges were started only there, and on another site its levels may differ.", "VASP then ran HSE06 on three of the defect's structures and on the perfect cell, with the atoms held. Those are the states that were stable in r²SCAN or might become so, and the hybrid hasn't tested any other charge. The valence-band top is the perfect cell's highest level, moved by r²SCAN's step from its k-point to the true top, and the gap of 3.9 eV is HSE06's by our DFT code. These values leave out spin–orbit coupling, which hardly changes the ground state's gap.", "Each charge's spin was chosen at a k-point that splits degenerate levels, and in PBEsol unless another came close there, so a higher one may be the true one. Only the nearest neighbours are listed, so longer bonds may be left out.", "The remaining notes are on the crystal's structure and ground state.", "The gap in r²SCAN is typically 20 to 30% too narrow, by our tests."], "caution": "Some of these results are doubtful; see the notes after them.", "structure": {"cell": {"a": 6.759, "b": 6.889, "c": 6.605}, "sites": [["Ca", "2a", 0, 0, 0], ["Zr", "4l", 0, 0.5, 0.2442], ["Te", "2d", 0, 0, 0.5], ["O", "4i", 0, 0.3204, 0], ["O", "4j", 0, 0.285, 0.5], ["O", "8o", 0.195, 0, 0.2894]], "relaxed_in": "r²SCAN", "starting_structure": "a calculated one from the Alexandria database"}, "values": {"host_band_gap_eV": 3.94, "stable_charges": [1, 0, -1], "transition_levels": [{"charges": "+1/0", "above_valence_band_eV": 1.01, "below_conduction_band_eV": 2.93}, {"charges": "0/-1", "above_valence_band_eV": 2.38, "below_conduction_band_eV": 1.56}]}, "ground_state": {"method": "r²SCAN", "program": "our DFT code", "energy_above_hull_meV_per_atom": 63, "magnetic_order": "none"}, "notes_on_the_results": {"notes": ["As the Fermi level rises through the gap, the defect's charge goes from +1 to 0, then −1. (+1/0) lies 1.01 eV above the valence-band top and 2.93 eV below the conduction-band bottom. (0/−1) lies 2.38 eV above the valence-band top and 1.56 eV below the conduction-band bottom.", "Counting from the valence-band top, the study from r²SCAN's energies, in the same gap, has (+1/0) at 1.05 eV; (0/−1) at 2.37 eV.", "At a charge of −1, it has 1 Te at 1.94 Å and 2 Zr at 2.15 Å, where O had 1 Te at 1.96 Å and 2 Zr at 2.25 Å. At a charge of 0, with one unpaired electron and 80% of the atoms' spin on one N, it has 1 Te at 2.01 Å and 2 Zr at 2.30 Å, where O had 1 Te at 1.96 Å and 2 Zr at 2.25 Å. At a charge of +1, with two unpaired electrons and 81% of the atoms' spin on one N, it has 1 Te at 2.08 Å and 2 Zr at 2.49 Å, where O had 1 Te at 1.96 Å and 2 Zr at 2.25 Å.", "HSE06 often makes so wide a gap too narrow, by a few tenths of an eV or, in the widest, by over 2 eV, so levels may lie further from one edge or both than is given, and one just inside the true gap may be missed."], "on_the_method": {"known_error": "Only two deep acceptors' levels were checked, which were 0.06 and 0.13 eV deeper than measured."}}, "run_times": {"this_property": ["Our DFT code, r²SCAN single point (12 atoms, 72 k-points): 8 s on 4 vCPUs (Intel Xeon).", "Our DFT code, HSE06 single point (12 atoms, 64 k-points): 36 s on 16 vCPUs (Intel Xeon).", "Our DFT code, r²SCAN single point with band energies (12 atoms, 108 k-points, bands at 4 k-points): 10 s on 4 vCPUs (Intel Xeon).", "Our DFT code, r²SCAN DFPT Γ-point phonons, permittivity and Born charges with their ground state (12 atoms, 72 k-points, further k-points of its own for the field's response): 27 s on 16 vCPUs (AMD EPYC).", "pydefect, finite-size charge corrections, 13 runs: 2 to 3 s each on 4 vCPUs (AMD EPYC), summing to 30 s.", "Its runs, timed or not, include those on the perfect crystal, and the semilocal search for the defect's structures."]}}